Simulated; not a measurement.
{"formula": "NbPdSi", "space_group": "Pnma", "property": "pair of antisites", "of": {"defect": "Nb and Pd on each other's sites", "charge": 0}, "method": {"name": "r²SCAN supercell, relaxed in a fixed cell", "program": "dft", "known_error": "It wasn't checked against measurement; in our tests larger cells changed it by up to 0.52 eV, and may change it by more where the two atoms aren't neighbours or leave their sites."}, "notes": ["Two nearby atoms of unlike elements, from among Nb, Pd and Si, were exchanged in a supercell of 48 atoms that repeats every 9.9 Å, and all atoms were relaxed in the fixed cell."], "structure": {"cell": {"a": 6.463, "b": 3.755, "c": 7.447}, "sites": [["Nb", "4c", 0.0275, 0.25, 0.1637], ["Pd", "4c", 0.1479, 0.25, 0.5624], ["Si", "4c", 0.2692, 0.25, 0.8697]], "relaxed_in": "r²SCAN", "starting_structure": "a calculated one from the Materials Project"}, "values": {"energy_to_exchange_two_nearby_atoms_eV": 1.33}, "ground_state": {"method": "r²SCAN", "program": "dft", "energy_above_hull_meV_per_atom": 0, "magnetic_order": "none"}, "notes_on_the_results": {"notes": ["The cheapest pair is Nb–Pd (2.98 Å), whose exchange takes 1.33 eV.", "The mean distance to the atoms that were nearest to each site goes from 2.84 to 2.82 Å with Pd on Nb's site (4 Pd, 1 Nb and 5 Si, which end at 2.58 to 3.06 Å) and from 2.44 to 2.53 Å with Nb on Pd's site (4 Si).", "A learned potential (PET-OMat) gave DFT its first guesses, and found no other low minimum by pushing the atoms around this pair, leaving aside any in which it goes back. Also relaxed: Nb–Pd (2.91 Å), 0.46 eV higher; Nb–Pd (3.00 Å), 0.49 eV higher; Nb–Pd (3.07 Å), 0.55 eV higher. That comparison is only on the relaxation's coarser k-points. Further pairs were relaxed only with that potential, which puts Pd–Si (2.50 Å), Pd–Si (2.42 Å), Nb–Si (2.76 Å) and Nb–Si (2.69 Å) higher, though it can misrank them."]}, "run_times": {"this_property": ["The learned potential PET-OMat, relaxations of a supercell with an antisite pair (48 atoms, 8 defect positions): 34 s on 16 vCPUs (AMD EPYC).", "r²SCAN relaxation in a fixed cell, 5 runs (48 atoms, 3×3×3 k-mesh): from 38 s (4 steps) to 60 s (6 steps) on 16 vCPUs (AMD EPYC), summing to 4.2 min.", "r²SCAN single point, 10 runs: from 13 s (12 atoms, 864 k-points) to 1.9 min (48 atoms, 6×6×6 k-mesh) on 16 vCPUs (AMD EPYC), summing to 9.7 min.", "r²SCAN single point (12 atoms, 108 k-points): 13 s on 4 vCPUs (AMD EPYC).", "Together these used 3.9 vCPU-hours.", "Its runs, timed or not, include those on the perfect crystal."]}}